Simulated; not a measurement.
{"formula": "Sr3AlSb3", "space_group": "Cmce", "property": "effective masses", "method": {"name": "r²SCAN+rVV10 without spin–orbit coupling or phonons, as the bare bands' conductivity masses, averaged over each edge's carriers at 300 K", "program": "The DFT code and BoltzTraP2 26.3.1", "known_error": "In our tests against HSE06 with spin–orbit coupling, r²SCAN's mean masses were 8% off for the electrons of 12 semiconductors and 13% off for the holes of nine, which were mostly too light."}, "notes": ["A carrier's mass is the harmonic mean over directions.", "The distance to the next band is the least at one k-point, among the states within 0.1 eV of the edge.", "Spin–orbit coupling on its heavy atoms can change the masses markedly.", "The remaining notes are on the crystal's structure and ground state.", "Without spin–orbit coupling, a narrow gap in r²SCAN+rVV10 of a compound of Sb, Te, Hg or Tl can be too wide as well as too narrow.", "With spin–orbit coupling a gap in r²SCAN+rVV10 is usually too narrow, so it needn't be nearer the real one than the gap without."], "caution": "The crystal's structure or ground state is in some doubt; see the notes after the results.", "structure": {"cell": {"a": 20.421, "b": 6.906, "c": 13.524}, "sites": [["Sr", "8f", 0, 0.1888, 0.1466], ["Sr", "16g", 0.1758, 0.1968, 0.8703], ["Al", "8d", 0.4138, 0, 0], ["Sb", "8f", 0, 0.2125, 0.3929], ["Sb", "16g", 0.1605, 0.2115, 0.6223]], "relaxed_in": "r²SCAN+rVV10", "starting_structure": "a calculated one from the Materials Project"}, "values": {"electron_mass_mₑ": 0.5, "electron_masses_by_direction_mₑ": {"along c": 0.43, "along b": 0.46, "along a": 0.63}, "electron_density_of_states_mass_mₑ": 0.48, "effective_density_of_conduction_states_at_300_K_per_cm3": 8.3e+18, "conduction_bottom_at": "Γ", "distance_to_the_next_conduction_band_eV": 0.25, "hole_mass_mₑ": 0.7, "hole_masses_by_direction_mₑ": {"along c": 0.43, "along b": 0.95, "along a": 1.1}, "hole_density_of_states_mass_mₑ": 0.88, "effective_density_of_valence_states_at_300_K_per_cm3": 2.1e+19, "valence_top_at": "Γ", "distance_to_the_next_valence_band_eV": 0.0}, "ground_state": {"method": "r²SCAN+rVV10", "program": "dft", "energy_above_hull_meV_per_atom": 0, "magnetic_order": "none"}, "notes_on_the_results": {"notes": ["The remaining notes are on the crystal's structure and ground state.", "The ground state's band edges weren't searched for again with spin–orbit coupling, so its gap with that may be too wide."]}, "run_times": {"this_property": ["r²SCAN+rVV10 single point with band energies, 6 runs (28 atoms, 45 k-points): from 49 s (bands at 18 k-points) to 6.1 min (bands at 320 k-points) on 16 vCPUs, summing to 23 min.", "BoltzTraP2, band interpolation and Boltzmann transport (28 atoms, 9 bands, 339 irreducible k-points): 7 s on 4 vCPUs (AMD EPYC).", "Together these used 6.1 vCPU-hours."]}}